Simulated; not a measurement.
{"formula": "Sc2Mg2Tc", "space_group": "I4/mmm", "property": "optical response and colour of a metal", "method": {"name": "r²SCAN", "program": "dft", "known_error": "In our tests on 21 metals, its reflectance near 633 nm missed the measured one by 4 percentage points in the median, but by 19 to 28 in copper, TiN and AuAl₂, and in an earlier test by 38 in VN."}, "notes": ["The spectrum is that of independent particles, without local fields or spin–orbit coupling. The free electrons' damping isn't calculated, but taken as 0.1 eV. The transitions between bands are smeared by 0.1 eV, and their lifetimes, which would smooth peaks and dips, are left out.", "A reflectance is a flat surface's at normal incidence, and the colour is that of its mirror reflection in daylight. They and ε are means over polarisations. The film is free-standing and has that mean ε, and the sunlight is AM1.5G. The sphere is far smaller than the wavelength, and a value for a range is a mean over photon energy. The dip is the lowest clear local minimum from 390 to 750 nm, and its place is only rough.", "The lowest plasmon is taken as the first energy at which ε₁ rises through zero with an ε₂ under 2, or under 5 if that zero is sharp. The strongest peak of energy loss can lie far higher. Over 8 eV ε₁ often grazes zero, so the plasmon can be many eV wide, and another zero could have counted. Its energy hasn't been tested against measurement."], "values": {"unscreened_plasma_energy_of_free_electrons_eV": 4.19, "least_unscreened_plasma_energy_over_polarisations_eV": 3.9, "polarisation_of_plasmon_and_onset": "none, as they are those of the mean ε", "lowest_plasmon_eV": 12.01, "interband_onset_eV": null, "reflectance_percent": {"450 nm": 51, "550 nm": 54, "633 nm": 57, "650 nm": 57}, "permittivity_at_633_nm": {"ε1": -2.2, "ε2": 21}, "dip_in_reflectance": {"wavelength_nm": 420, "reflectance_percent": 48}, "interband_ε2": {"0.5 eV": 83, "0.75 eV": 49, "1 eV": 38, "1.25 eV": 24, "1.5 eV": 17, "2 eV": 20, "3 eV": 14, "5 eV": 5.2}, "plasmonic_quality_−ε1/ε2_at_633_nm": 0.11, "colour_CIELAB": {"L*": 79, "a*": 1, "b*": 3, "C*": 3}, "sunlight_absorbed_by_an_opaque_piece_percent": 40, "daylight_through_a_10_nm_film_percent": 25, "width_of_hyperbolic_range_eV": 0.0, "absorption_of_a_small_sphere_in_water_um2_per_um3": {"400 to 700 nm": 16, "700 to 1350 nm": 5.8}, "mean_interband_ε2_from_800_to_2500_nm": 38}, "structure": {"cell": {"a": 3.327, "c": 18.842}, "sites": [["Sc", "4e", 0, 0, 0.4216], ["Mg", "4e", 0, 0, 0.1969], ["Tc", "2a", 0, 0, 0]], "relaxed_in": "r²SCAN", "starting_structure": "a calculated one from the Alexandria database"}, "ground_state": {"method": "r²SCAN", "program": "dft", "energy_above_hull_meV_per_atom": 0, "magnetic_order": "none"}, "notes_on_the_results": {"notes": ["The free electrons' plasma energy is 4.19 eV (4.3 across c and 3.9 along c). The mean ε₁ first rises through zero at 1.61 eV, but with an ε₂ of 18 that is too damped to count as a plasmon. The lowest zero that is sharp, or has little loss, is the plasmon at 12.01 eV.", "Up to 8 eV, the mean ε₂ of the transitions between bands has a local peak of 86 at 0.4 eV. It is already over 1 at 0.3 eV, the lowest energy that is looked at, so no onset is given. A clear window, in which it stays under 1 just above the plasmon, is looked for only where the plasmon lies under 5 eV.", "The absorption of a small sphere of it in water has no strong, clear peak between 0.5 and 5 eV, but rises to 84 μm² per μm³ by 5 eV. The sphere's plasmon needs ε₁ near −3.5 and a small ε₂.", "From 2.77 eV to 3.24 eV, ε₁ is negative for one polarisation and positive for another, and that is the widest of several such stretches. But to count as hyperbolic it has to be larger in size than ε₂ in both, and no such range is 0.05 eV wide. Within that stretch it comes nearest at 2.95 eV, where ε is −2.3 + 14i across c and 1.9 + 12i along c."]}, "run_times": {"this_property": ["r²SCAN single point with independent-particle optics (5 atoms, 675 k-points, 75 bands, k·p interpolation between the k-points): 30 s on 4 vCPUs (AMD EPYC)."]}}